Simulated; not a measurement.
{"formula": "C14H18N12O8Zn", "space_group": "P-1", "property": "band gap under pressure", "method": {"name": "r²SCAN+rVV10, from cells of slightly less and more volume with the shape and atoms relaxed, at 0 K", "program": "dft", "known_error": "In our tests of r²SCAN on nine mostly stiff crystals without moments, the gap's dE/d ln V was on average 1.0 eV from the measured one and its dE/dP 7 meV per GPa, though a soft crystal's error per GPa can be many times that."}, "notes": ["Its molecules, chains or layers are only weakly bound to one another, so the modulus, and any slope per GPa, is rough.", "The remaining notes are on the crystal's structure and ground state.", "The gap in r²SCAN+rVV10 is typically 20 to 30% too narrow, by our tests."], "caution": "Some of these results are doubtful; see the notes after them.", "structure": {"cell": {"a": 7.352, "b": 8.437, "c": 8.569, "alpha": 74.46, "beta": 84.52, "gamma": 88.32}, "sites": [["Zn", "1a", 0, 0, 0], ["C", "2i", 0.0169, 0.8627, 0.3723], ["C", "2i", 0.0646, 0.7583, 0.5178], ["C", "2i", 0.1739, 0.6992, 0.2327], ["C", "2i", 0.2152, 0.5924, 0.3802], ["C", "2i", 0.3089, 0.4376, 0.3836], ["C", "2i", 0.3311, 0.8564, 0.842], ["C", "2i", 0.4692, 0.117, 0.2256], ["O", "2i", 0.0867, 0.1989, 0.0714], ["O", "2i", 0.2541, 0.7259, 0.842], ["O", "2i", 0.2628, 0.973, 0.8944], ["O", "2i", 0.3218, 0.3835, 0.8535], ["N", "2i", 0.0736, 0.8336, 0.2299], ["N", "2i", 0.1627, 0.6225, 0.5229], ["N", "2i", 0.3333, 0.376, 0.2553], ["N", "2i", 0.3679, 0.3333, 0.5184], ["N", "2i", 0.4072, 0.2319, 0.3181], ["N", "2i", 0.4312, 0.2036, 0.4748], ["H", "2i", 0.0705, 0.0311, 0.6314], ["H", "2i", -0.0274, 0.2559, 0.0949], ["H", "2i", 0.019, 0.7817, 0.6338], ["H", "2i", 0.1686, 0.2766, 0.987], ["H", "2i", 0.2203, 0.6739, 0.118], ["H", "2i", 0.3251, 0.3693, 0.7441], ["H", "2i", 0.384, 0.1326, 0.1253], ["H", "2i", 0.3101, 0.5014, 0.8407], ["H", "2i", 0.4538, -0.0065, 0.3064]], "relaxed_in": "r²SCAN+rVV10", "starting_structure": "a measured one from the Crystallography Open Database"}, "values": {"gap_slope_with_pressure_meV_per_GPa": -38.2, "gap_slope_with_log_volume_eV": 0.49, "least_direct_gap_slope_with_log_volume_eV": 0.41, "hydrostatic_bulk_modulus_GPa": 12.9}, "ground_state": {"method": "r²SCAN+rVV10", "program": "dft", "energy_above_hull_meV_per_atom": 236, "band_gap_eV": 2.88, "magnetic_order": "none"}, "notes_on_the_results": {"notes": ["With 2% less and more volume (steps of 0.02 in ln V), and the shape and atoms relaxed, the pressure changes by +0.28 and −0.24 GPa, which is a bulk modulus of 12.9 GPa. Each 1% of volume changes a by 0.17%, b by 0.54% and c by 0.40%, and the angles too.", "The r²SCAN+rVV10 gap changes by −10 meV when squeezed and by +10 meV when stretched, so dE/d ln V is 0.49 eV and dE/dP is −38.2 meV per GPa.", "The least direct gap changes by −8 meV when squeezed and by +9 meV when stretched, so its dE/d ln V is 0.41 eV and its dE/dP is −31.5 meV per GPa.", "A slope of under 1 eV in the volume is within the method's error, so even its sign is unsure.", "The remaining notes are on the crystal's structure and ground state.", "Its volume ends 8% smaller and its cell's c ends 6% shorter than in the measured structure from which it began. The calculation leaves out thermal and zero-point expansion."]}, "run_times": {"this_property": ["r²SCAN+rVV10 relaxation in a fixed cell, 11 runs (53 atoms, 90 k-points): from 28 s (1 step) to 1.7 min (11 steps) on 16 vCPUs, summing to 14 min.", "r²SCAN+rVV10 single point with band energies, 3 runs (53 atoms, bands at 58 k-points): from 16 s (18 k-points) to 20 s (24 k-points) on 16 vCPUs (AMD EPYC), summing to 55 s.", "Together these used 3.8 vCPU-hours."]}}